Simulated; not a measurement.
{"material": "amorphous SiO₂/largely crystalline HfO₂ with an oxide layer of 50% Mg and 50% Sc", "family": "dipole layers between amorphous silica and largely crystalline hafnia", "design": {"dopant": "Sc", "codopant": "Mg", "share": 50}, "added_cations_1e14_per_cm2": {"Mg": 3.63, "Sc": 3.63}, "method": "Learned potentials made this structure. NEP89 quenched the two films, and PET-MAD relaxed them, and then, with every mass set to 25 u, melted the middle of the stack at 5000 K, held it at 3200 K for 4.5 ps, cooled it to 1400 K in 9 ps and then to 100 K, and relaxed it. r²SCAN at 500 eV (PAW, Γ point, dipole correction) then relaxed it for up to 12 steps, towards 0.12 eV/Å. Atoms tagged 0 stayed where the potentials put them, and those tagged 2 moved as one body. The undoped stacks' and crystalline oxides' values were calculated beforehand in the DFT code, with the same PAW files. A threshold shift is the vacuum step of a blank, which is the same stack with a layer of HfO₂, less this stack's.", "check_against_measurements": "This method missed its check: for six elements, differences between mean shifts were 0.32 V off, where 0.25 was allowed and predicting no change gives 0.44. That supports a large change's direction, and not its size. The other quantities are unchecked. Measured with Sc alone, in other stacks: −0.05 V for a whole film of its oxide, with fixed charge taken out (Adachi et al., ECS Transactions 11(4), 157, 2007).", "limits": "There is no silicon channel, gate metal or fixed charge, and the layer was put at the interface by hand. The potentials have no explicit long-range electrostatics. PET-MAD's energies favour large dipoles more than r²SCAN's do, so it probably exaggerates differences between layers. The slab's free faces can set its gap. The melt's height is fixed by an assumed volume for each oxide, which the added thickness mostly repeats.", "note": "This is one small glass. Its step scatters from glass to glass by 0.6 to 1.2 V, depending on the layer, so only the mean of many is a prediction. A state's shares are as the DFT code divides it among the atoms, and another division would give other shares.", "zero_of_the_shifts": "The blank only adds HfO₂ to HfO₂, which should shift nothing, yet its vacuum step lies 0.26 ± 0.05 V from that of the stack with no layer, for an unknown cause. So the zero of these shifts is unsure by about that much, and those from the blank were mostly more negative than the measured ones.", "threshold_shift_of_all_cells_V": {"mean": -0.277, "standard_error": 0.072, "cells": 128, "mean_from_the_stack_with_no_layer": -0.012}, "r2SCAN": {"vacuum_step_hafnia_less_silica_eV": -0.824, "slab_gap_eV": 4.513, "highest_filled_state_shares": {"O": 0.95, "Si": 0.0, "Hf": 0.04, "Mg": 0.0, "Sc": 0.01}, "lowest_empty_state_shares": {"O": 0.4, "Si": 0.0, "Hf": 0.59, "Mg": 0.0, "Sc": 0.01}, "threshold_shift_V": -0.471, "largest_force_left_eV_per_angstrom": 0.076, "dopants": {"Mg": {"effective_coordination_number": 3.91, "oxygen_bond_angstrom": 2.011, "share_of_its_oxygens_on_Si": 0.75, "share_of_its_oxygens_on_Hf": 0.31}, "Sc": {"effective_coordination_number": 4.87, "oxygen_bond_angstrom": 2.078, "share_of_its_oxygens_on_Si": 0.42, "share_of_its_oxygens_on_Hf": 0.68}}, "Si_O_Si_bridges": 40, "oxygens_on_one_Si": 16, "O_O_bonds": 0}, "structure_from_the_learned_potentials": {"cell_angstrom": [10.5, 10.5, 28.0], "elements": "O O Si O O O O Si O O O Si O O O Si O Si Si O O O O O O O Si O Si Si O O O Si O O Si O Si O Si O O O O Si O O Si O Si O O O O Si O O Si O O Si Si O O Si Si O Si Si O O O O Hf O O O O O O O O O Hf Hf O Hf Hf O O Hf O Hf O O O Hf O Hf Hf O O O O O O Hf Hf O O O Hf Hf O O Hf O Hf O O Hf O O O Hf O O O O Hf Hf O Hf O O O Hf O O O O Hf Hf O Mg Sc O O O O Mg Sc Sc O Mg O Sc O O Mg O", "tags": "100010011000011001001011001001101010111110011001111100111000010011110011221211122212221211122112112121212221221112121211222212211112221121112121111111111111111111", "positions_angstrom": [[6.424, 9.199, 9.821], [10.329, 9.98, 5.348], [3.38, 1.358, 6.051], [6.757, 5.049, 8.245], [0.677, 9.068, 9.785], [6.169, 8.656, 5.548], [4.841, 9.188, 7.73], [2.878, 9.664, 11.433], [5.06, 4.422, 13.366], [3.032, 5.545, 5.123], [8.821, 7.913, 5.424], [7.364, 7.682, 6.091], [7.902, 3.769, 6.276], [8.033, 7.238, 10.2], [3.223, 2.163, 10.256], [0.332, 0.782, 6.167], [10.494, 8.426, 7.456], [4.212, 2.091, 9.023], [10.331, 9.633, 8.546], [9.469, 2.91, 8.272], [9.201, 4.001, 10.702], [4.723, 3.605, 8.872], [4.25, 6.8, 13.242], [5.333, 0.934, 9.291], [10.488, 4.592, 6.568], [1.016, 7.548, 5.157], [10.288, 3.471, 9.575], [3.54, 8.05, 5.786], [9.413, 3.357, 6.712], [5.264, 5.755, 12.452], [8.143, 1.38, 11.091], [0.295, 0.471, 7.77], [0.631, 2.356, 10.351], [10.304, 8.426, 5.826], [6.854, 6.367, 12.775], [1.853, 0.997, 5.731], [0.334, 8.301, 11.198], [6.862, 9.102, 12.919], [6.018, 1.296, 15.452], [6.762, 3.586, 10.589], [1.952, 1.995, 11.223], [9.912, 2.078, 5.844], [6.963, 6.157, 5.788], [5.255, 5.559, 10.77], [0.789, 4.646, 9.043], [3.625, 4.202, 5.889], [1.872, 6.428, 7.289], [1.857, 0.401, 11.472], [7.706, 8.345, 9.164], [3.73, 9.489, 10.071], [5.878, 4.518, 9.605], [9.705, 9.337, 11.89], [3.558, 1.579, 7.658], [3.666, 2.724, 5.2], [3.818, 9.642, 12.713], [5.046, 9.834, 9.2], [7.144, 2.478, 15.261], [4.324, 0.111, 5.584], [2.386, 6.914, 5.805], [5.187, 4.408, 6.257], [7.48, 7.823, 7.691], [7.179, 7.704, 13.735], [4.714, 9.126, 6.129], [2.556, 3.998, 7.113], [6.216, 7.703, 15.084], [8.03, 2.911, 11.354], [8.549, 2.52, 14.35], [2.195, 2.776, 12.582], [6.7, 4.818, 6.634], [1.29, 4.928, 7.524], [10.438, 6.808, 11.437], [8.774, 9.622, 9.092], [6.509, 5.763, 22.813], [1.259, 8.517, 21.052], [3.012, 8.491, 17.419], [1.251, 5.79, 20.861], [3.242, 1.841, 18.461], [1.154, 4.773, 17.092], [6.338, 7.122, 18.471], [4.763, 8.519, 21.04], [4.761, 0.544, 20.855], [6.509, 0.513, 22.808], [4.938, 1.257, 14.248], [3.006, 5.765, 22.806], [10.012, 9.637, 21.35], [8.257, 1.8, 22.445], [3.036, 7.161, 19.032], [8.258, 7.049, 22.442], [1.475, 0.73, 18.75], [2.956, 4.589, 19.037], [8.449, 7.453, 17.155], [4.759, 1.802, 22.439], [4.758, 3.268, 21.05], [4.845, 0.593, 18.702], [6.481, 4.656, 19.245], [10.009, 8.202, 22.877], [4.846, 9.501, 17.435], [8.198, 0.625, 18.8], [6.507, 8.204, 22.864], [4.652, 5.897, 18.634], [4.759, 7.054, 22.434], [5.432, 1.719, 16.903], [6.507, 2.954, 22.874], [8.535, 2.272, 17.75], [1.255, 3.265, 21.049], [10.006, 5.76, 22.813], [8.265, 8.514, 21.052], [9.564, 9.599, 13.849], [10.004, 4.384, 21.342], [10.005, 2.952, 22.87], [10.0, 7.22, 19.138], [9.95, 4.668, 19.117], [8.226, 6.131, 18.703], [3.005, 4.385, 21.342], [8.42, 9.918, 17.212], [3.012, 8.204, 22.863], [2.682, 3.382, 17.086], [10.012, 0.512, 22.821], [9.907, 3.691, 17.179], [3.033, 9.88, 19.208], [3.006, 2.953, 22.869], [3.012, 9.636, 21.338], [8.264, 0.538, 20.864], [4.76, 5.789, 20.857], [1.209, 7.477, 17.225], [1.257, 1.8, 22.441], [3.013, 0.512, 22.806], [6.452, 1.872, 19.143], [3.137, 4.428, 15.287], [6.64, 9.811, 19.137], [6.66, 3.319, 17.724], [6.509, 4.385, 21.344], [8.255, 3.261, 21.05], [1.256, 7.051, 22.441], [0.838, 2.332, 17.746], [2.606, 1.97, 15.593], [8.256, 5.788, 20.86], [1.236, 6.062, 18.722], [4.973, 4.409, 17.109], [10.082, 10.204, 19.192], [1.254, 0.542, 20.86], [8.728, 7.802, 14.171], [6.515, 9.637, 21.339], [6.786, 8.672, 17.096], [4.114, 6.834, 16.804], [2.575, 8.175, 13.694], [3.531, 2.916, 14.009], [8.153, 3.286, 12.941], [0.896, 9.415, 14.304], [1.422, 10.02, 17.165], [3.356, 9.038, 15.301], [2.041, 0.117, 15.382], [4.6, 5.676, 15.279], [5.074, 9.525, 14.232], [1.883, 8.392, 11.814], [7.772, 10.038, 11.289], [9.627, 3.316, 15.216], [10.072, 8.599, 17.691], [8.986, 0.981, 14.075], [8.091, 4.747, 17.203], [8.756, 5.968, 11.371], [6.532, 10.266, 15.509]]}, "structure_after_r2SCAN": {"cell_angstrom": [10.5, 10.5, 28.0], "elements": "O O Si O O O O Si O O O Si O O O Si O Si Si O O O O O O O Si O Si Si O O O Si O O Si O Si O Si O O O O Si O O Si O Si O O O O Si O O Si O O Si Si O O Si Si O Si Si O O O O Hf O O O O O O O O O Hf Hf O Hf Hf O O Hf O Hf O O O Hf O Hf Hf O O O O O O Hf Hf O O O Hf Hf O O Hf O Hf O O Hf O O O Hf O O O O Hf Hf O Hf O O O Hf O O O O Hf Hf O Mg Sc O O O O Mg Sc Sc O Mg O Sc O O Mg O", "tags": "100010011000011001001011001001101010111110011001111100111000010011110011221211122212221211122112112121212221221112121211222212211112221121112121111111111111111111", "positions_angstrom": [[6.443, 9.17, 9.805], [10.329, 9.98, 5.348], [3.38, 1.358, 6.051], [6.757, 5.049, 8.245], [0.746, 9.127, 9.758], [6.169, 8.656, 5.548], [4.841, 9.188, 7.73], [2.988, 9.757, 11.422], [5.393, 4.416, 13.124], [3.032, 5.545, 5.123], [8.821, 7.913, 5.424], [7.364, 7.682, 6.091], [7.902, 3.769, 6.276], [8.141, 7.228, 10.166], [3.303, 2.057, 10.236], [0.332, 0.782, 6.167], [10.494, 8.426, 7.456], [4.273, 2.071, 8.995], [10.331, 9.633, 8.546], [9.469, 2.91, 8.272], [9.228, 4.066, 10.593], [4.723, 3.605, 8.872], [4.539, 6.818, 13.097], [5.446, 0.954, 9.19], [10.488, 4.592, 6.568], [1.016, 7.548, 5.157], [10.335, 3.466, 9.548], [3.54, 8.05, 5.786], [9.413, 3.357, 6.712], [5.509, 5.788, 12.277], [8.283, 1.44, 10.978], [0.295, 0.471, 7.77], [0.7, 2.396, 10.367], [10.304, 8.426, 5.826], [7.119, 6.343, 12.603], [1.853, 0.997, 5.731], [0.496, 8.345, 11.185], [7.065, 9.06, 12.704], [6.527, 1.317, 15.179], [6.772, 3.559, 10.559], [2.036, 2.031, 11.224], [9.912, 2.078, 5.844], [6.963, 6.157, 5.788], [5.369, 5.641, 10.628], [0.823, 4.648, 9.038], [3.625, 4.202, 5.889], [1.872, 6.428, 7.289], [1.918, 0.451, 11.571], [7.718, 8.327, 9.168], [3.759, 9.608, 10.015], [5.914, 4.502, 9.564], [9.93, 9.386, 11.935], [3.558, 1.579, 7.658], [3.666, 2.724, 5.2], [4.016, 9.735, 12.631], [5.109, 9.859, 9.173], [7.645, 2.53, 15.129], [4.324, 0.111, 5.584], [2.386, 6.914, 5.805], [5.187, 4.408, 6.257], [7.48, 7.823, 7.691], [7.466, 7.696, 13.52], [4.714, 9.126, 6.129], [2.556, 3.998, 7.113], [6.567, 7.695, 14.897], [8.107, 2.96, 11.266], [8.991, 2.601, 14.128], [2.394, 2.879, 12.511], [6.7, 4.818, 6.634], [1.29, 4.928, 7.524], [10.611, 6.841, 11.348], [8.79, 9.622, 9.126], [7.144, 5.735, 22.487], [1.894, 8.489, 20.727], [3.596, 8.474, 17.17], [1.886, 5.761, 20.535], [3.835, 1.806, 18.219], [1.748, 4.747, 16.797], [6.938, 7.101, 18.157], [5.398, 8.49, 20.715], [5.396, 0.515, 20.53], [7.144, 0.484, 22.483], [5.457, 1.296, 13.97], [3.642, 5.736, 22.481], [10.647, 9.608, 21.024], [8.892, 1.772, 22.12], [3.637, 7.135, 18.78], [8.893, 7.02, 22.117], [2.083, 0.712, 18.47], [3.588, 4.546, 18.716], [9.043, 7.457, 16.862], [5.394, 1.773, 22.114], [5.393, 3.239, 20.724], [5.449, 0.568, 18.38], [7.12, 4.626, 18.931], [10.644, 8.173, 22.552], [5.438, 9.485, 17.1], [8.846, 0.58, 18.443], [7.142, 8.176, 22.539], [5.27, 5.876, 18.341], [5.394, 7.025, 22.108], [5.906, 1.723, 16.618], [7.142, 2.926, 22.548], [9.177, 2.257, 17.459], [1.89, 3.236, 20.724], [10.641, 5.731, 22.487], [8.9, 8.485, 20.727], [9.818, 9.642, 13.918], [10.639, 4.355, 21.017], [10.64, 2.924, 22.545], [10.627, 7.194, 18.805], [10.564, 4.641, 18.807], [8.839, 6.113, 18.391], [3.64, 4.357, 21.017], [9.077, 9.932, 16.754], [3.647, 8.175, 22.538], [3.244, 3.321, 16.85], [10.647, 0.483, 22.496], [10.509, 3.687, 16.871], [3.659, 9.855, 18.902], [3.641, 2.925, 22.544], [3.647, 9.608, 21.013], [8.899, 0.51, 20.539], [5.395, 5.76, 20.532], [1.831, 7.432, 16.907], [1.892, 1.772, 22.116], [3.648, 0.484, 22.481], [7.088, 1.808, 18.791], [3.693, 4.353, 15.11], [7.298, 9.764, 18.753], [7.282, 3.289, 17.404], [7.144, 4.357, 21.018], [8.89, 3.232, 20.724], [1.891, 7.022, 22.116], [1.428, 2.311, 17.476], [3.121, 1.898, 15.343], [8.891, 5.76, 20.535], [1.849, 6.036, 18.414], [5.665, 4.444, 16.789], [10.682, 10.153, 18.872], [1.889, 0.514, 20.535], [9.001, 7.794, 13.962], [7.15, 9.608, 21.013], [7.379, 8.659, 16.802], [4.641, 6.786, 16.559], [2.922, 8.074, 13.574], [3.932, 2.902, 13.765], [8.374, 3.375, 12.821], [1.146, 9.358, 14.297], [1.996, 9.981, 16.933], [3.776, 9.012, 15.09], [2.466, 0.078, 15.132], [5.154, 5.619, 15.086], [5.437, 9.575, 14.028], [2.061, 8.431, 11.768], [8.081, 10.087, 11.223], [10.147, 3.371, 14.902], [10.711, 8.574, 17.344], [9.383, 1.074, 13.8], [8.713, 4.741, 16.898], [8.939, 5.99, 11.327], [7.076, 10.292, 15.189]]}, "run_times": ["melt and quench of 2 cells with the learned potential PET-MAD, 64 runs (162 atoms): 2,001 to 4,975 s each on 4 vCPUs (AMD EPYC, Intel Xeon).", "r²SCAN relaxation, 128 runs (162 atoms): 108 to 693 s each on 16 vCPUs (AMD EPYC, Intel Xeon).", "HSE06 single point, 4 runs (162 atoms): 415 to 692 s each on 16 vCPUs (AMD EPYC)."]}